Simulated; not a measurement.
{"formula": "Pd2AsSe3", "space_group": "C2/m", "property": "band gap", "method": {"name": "HSE06, without phonons or spin–orbit coupling", "program": "dft", "known_error": "In our tests HSE06 closed several narrow gaps, of up to 0.3 eV, and an optical one of 0.75 eV. A zero can also be false where the real crystal has a lower symmetry."}, "notes": ["The calculation keeps the crystal's symmetry, so it could miss a gap that needs orbitals or charges to order, or atoms to pair."], "structure": {"cell": {"a": 13.446, "b": 7.501, "c": 4.729, "beta": 92.72}, "sites": [["Pd", "2a", 0, 0, 0], ["Pd", "2b", 0, 0.5, 0], ["Pd", "4e", 0.25, 0.25, 0], ["As", "4i", 0.148, 0, 0.6869], ["Se", "4i", 0.3404, 0, 0.2431], ["Se", "8j", 0.097, 0.231, 0.2759]], "relaxed_in": "r²SCAN", "starting_structure": "a calculated one from the Alexandria database"}, "values": {"band_gap_eV": 0.0}, "ground_state": {"method": "r²SCAN", "program": "dft", "energy_above_hull_meV_per_atom": 99, "band_gap_eV": 0.0, "magnetic_order": "none"}, "run_times": {"this_property": ["HSE06 single point with band energies (12 atoms, 60 k-points, bands at 11 k-points): 85 s on 16 vCPUs (Intel Xeon).", "HSE06 single point (12 atoms, 60 k-points): 26 s on 16 vCPUs (AMD EPYC).", "Together these used 30 vCPU-minutes."]}}